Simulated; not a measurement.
{"formula": "LaY5Mg6", "space_group": "Cmmm", "property": "Bader charges", "method": {"name": "r²SCAN, with Bader's analysis of the density", "program": "our DFT code", "known_error": "In our tests on over 100 crystals, our DFT code's and VASP's mean charges of an element differed by 0.01 e in the median, and by about 0.3 e at most, in perchlorates, where our DFT code's match a calculation with all the electrons."}, "notes": ["A Bader charge is not an oxidation state: in a salt it's usually smaller, and in an alloy it also counts how the atoms share the space.", "Our own script averages the atoms' charges, and gives any maximum of the density on a bond between two like atoms of a non-metal or metalloid to those atoms.", "Electrons between the atoms, as in an electride, count as an atom's unless the density has a maximum there."], "caution": "The crystal's structure or ground state is in some doubt; see the notes after the results.", "structure": {"cell": {"a": 5.427, "b": 16.284, "c": 7.693}, "sites": [["La", "2a", 0, 0, 0], ["Y", "2d", 0, 0, 0.5], ["Y", "4i", 0, 0.3318, 0], ["Y", "4j", 0, 0.3364, 0.5], ["Mg", "4l", 0, 0.5, 0.255], ["Mg", "8n", 0, 0.1694, 0.2559]], "relaxed_in": "r²SCAN", "starting_structure": "a calculated one from the Alexandria database"}, "values": {"mean_charges_e": {"La": 0.58, "Y": 0.99, "Mg": -0.92}, "mean_basin_volumes_Å3": {"La": 32.0, "Y": 24.2, "Mg": 31.2}}, "ground_state": {"method": "r²SCAN", "program": "our DFT code", "energy_above_hull_meV_per_atom": 6, "magnetic_order": "ferrimagnetic", "kind_of_order_is_decided_in_this_method": false}, "notes_on_the_results": {"notes": ["The remaining notes are on the crystal's structure and ground state.", "The magnetic order is undecided, since the lowest states are too close to rank with confidence. DFT often gives a metal weak moments that the real one lacks, so this one's may not be real."]}, "run_times": {"this_property": ["Our DFT code, r²SCAN single point with Bader charges (12 atoms, 270 k-points, spin-polarised): 51 s on 16 vCPUs (AMD EPYC)."]}}